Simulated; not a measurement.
{"material": "amorphous SiO₂/largely crystalline HfO₂ with an oxide layer of 50% Al and 50% Na", "family": "dipole layers between amorphous silica and largely crystalline hafnia", "design": {"dopant": "Na", "codopant": "Al", "share": 50}, "added_cations_1e14_per_cm2": {"Al": 3.63, "Na": 3.63}, "method": "Learned potentials made this structure. NEP89 quenched the two films, and PET-MAD relaxed them, and then, with every mass set to 25 u, melted the middle of the stack at 5000 K, held it at 3200 K for 4.5 ps, cooled it to 1400 K in 9 ps and then to 100 K, and relaxed it. r²SCAN at 500 eV (PAW, Γ point, dipole correction) then relaxed it for up to 12 steps, towards 0.12 eV/Å. Atoms tagged 0 stayed where the potentials put them, and those tagged 2 moved as one body. The undoped stacks' and crystalline oxides' values were calculated beforehand in the DFT code, with the same PAW files. A threshold shift is the vacuum step of a blank, which is the same stack with a layer of HfO₂, less this stack's.", "check_against_measurements": "This method missed its check: for six elements, differences between mean shifts were 0.32 V off, where 0.25 was allowed and predicting no change gives 0.44. That supports a large change's direction, and not its size. The other quantities are unchecked. Measured with Al alone, in other stacks: +40 mV for each 10¹⁴/cm² (Suarez-Segovia et al., IEEE Electron Device Letters), and +0.12 V for 0.56 nm of its oxide (Zheng et al., IEEE Transactions on Electron Devices, 2022). No measured shift was compared for Na.", "limits": "There is no silicon channel, gate metal or fixed charge, and the layer was put at the interface by hand. The potentials have no explicit long-range electrostatics. PET-MAD's energies favour large dipoles more than r²SCAN's do, so it probably exaggerates differences between layers. The slab's free faces can set its gap. The melt's height is fixed by an assumed volume for each oxide, which the added thickness mostly repeats.", "note": "This is one small glass. Its step scatters from glass to glass by 0.6 to 1.2 V, depending on the layer, so only the mean of many is a prediction. A state's shares are as the DFT code divides it among the atoms, and another division would give other shares.", "zero_of_the_shifts": "The blank only adds HfO₂ to HfO₂, which should shift nothing, yet its vacuum step lies 0.26 ± 0.05 V from that of the stack with no layer, for an unknown cause. So the zero of these shifts is unsure by about that much, and those from the blank were mostly more negative than the measured ones.", "threshold_shift_of_all_cells_V": {"mean": -0.811, "standard_error": 0.077, "cells": 125, "mean_from_the_stack_with_no_layer": -0.545}, "r2SCAN": {"vacuum_step_hafnia_less_silica_eV": 0.15, "slab_gap_eV": 3.214, "highest_filled_state_shares": {"O": 0.94, "Si": 0.05, "Hf": 0.0, "Na": 0.01, "Al": 0.0}, "lowest_empty_state_shares": {"O": 0.66, "Si": 0.2, "Hf": 0.03, "Na": 0.11, "Al": 0.01}, "threshold_shift_V": -0.604, "largest_force_left_eV_per_angstrom": 0.086, "dopants": {"Al": {"effective_coordination_number": 3.96, "oxygen_bond_angstrom": 1.759, "share_of_its_oxygens_on_Si": 0.33, "share_of_its_oxygens_on_Hf": 0.73}, "Na": {"effective_coordination_number": 3.8, "oxygen_bond_angstrom": 2.34, "share_of_its_oxygens_on_Si": 0.56, "share_of_its_oxygens_on_Hf": 0.56}}, "Si_O_Si_bridges": 44, "oxygens_on_one_Si": 8, "O_O_bonds": 0}, "structure_from_the_learned_potentials": {"cell_angstrom": [10.5, 10.5, 29.0], "elements": "O O Si Si Si O O O Si O O Si O O Si O Si O Si Si O O O O O Si O Si O O O O Si O Si Si O O Si O O O O Si O O O O O O Si O O Si O O O O O O Si O Si O Si Si O O O Si Si O O O O O O O Hf O O Hf O Hf O Hf Hf O Hf O Hf Hf O O Hf O O O Hf O O O O O O Hf O O Hf O O Hf O O Hf O Hf O Hf O Hf Hf Hf O Hf O Hf O O O Hf O O O O O O O O O Hf O O Hf Na O O O Al Na O O Al Na Al O O O Al Na", "tags": "1110001110011001101110100001111000000010001001111010111100111110101110002211112111212211122112112221222112211121111121111221221112121211221111121111111111111111", "positions_angstrom": [[5.718, 0.55, 11.499], [1.376, 0.331, 12.516], [1.592, 8.018, 13.458], [5.177, 0.056, 7.148], [10.236, 8.836, 7.534], [8.065, 0.122, 8.847], [1.602, 7.203, 12.065], [3.336, 10.368, 10.423], [7.048, 3.82, 13.747], [1.141, 4.42, 7.928], [4.697, 5.555, 5.968], [0.521, 6.247, 11.349], [9.733, 0.728, 10.89], [2.021, 5.082, 5.563], [1.091, 3.98, 6.361], [2.816, 9.101, 13.529], [5.48, 1.03, 13.094], [6.965, 6.523, 7.111], [9.119, 10.074, 9.94], [4.863, 4.62, 9.854], [1.017, 6.129, 9.806], [5.476, 10.496, 8.711], [7.942, 6.802, 9.48], [4.266, 1.364, 6.749], [8.49, 2.088, 7.118], [3.159, 6.142, 6.093], [2.283, 10.496, 5.778], [4.836, 0.556, 10.122], [0.112, 8.538, 13.791], [1.481, 2.022, 10.599], [5.033, 6.018, 10.77], [9.384, 10.019, 6.738], [2.674, 8.983, 6.291], [4.204, 9.258, 6.869], [2.622, 1.268, 6.761], [8.585, 3.684, 6.775], [8.774, 4.814, 7.955], [2.877, 6.382, 7.68], [2.651, 1.257, 9.81], [6.706, 0.15, 6.542], [2.934, 7.616, 5.409], [1.292, 8.655, 7.123], [3.84, 1.157, 13.36], [8.154, 0.487, 7.269], [1.854, 2.555, 6.183], [8.282, 9.092, 10.898], [3.219, 4.652, 9.57], [6.671, 4.92, 12.647], [5.695, 3.542, 10.621], [9.471, 7.399, 7.341], [10.273, 3.899, 13.385], [7.084, 4.106, 6.184], [6.923, 7.323, 11.949], [0.496, 1.378, 11.705], [6.368, 2.376, 13.35], [2.115, 6.974, 14.615], [10.009, 3.853, 5.928], [5.543, 4.683, 8.331], [6.027, 10.41, 14.115], [9.558, 6.925, 11.456], [8.156, 7.466, 10.922], [4.8, 6.561, 13.444], [2.527, 0.192, 13.662], [2.164, 1.002, 8.321], [5.745, 6.171, 12.212], [2.068, 5.464, 8.744], [0.27, 4.854, 12.144], [4.095, 1.976, 9.729], [8.69, 3.9, 13.75], [8.352, 6.4, 7.974], [6.032, 5.204, 6.858], [10.206, 9.215, 9.115], [9.485, 3.317, 21.946], [1.979, 10.178, 21.327], [9.776, 10.48, 18.775], [0.753, 4.182, 14.647], [7.548, 8.973, 19.825], [7.674, 0.006, 17.077], [3.422, 8.578, 21.776], [2.986, 3.233, 17.92], [7.776, 4.367, 20.022], [8.667, 8.847, 18.089], [10.063, 8.661, 23.591], [6.119, 3.535, 20.959], [2.01, 1.583, 23.252], [3.19, 1.541, 21.589], [6.235, 9.492, 15.989], [5.192, 5.565, 20.755], [8.788, 1.552, 17.943], [4.239, 3.36, 21.742], [8.796, 1.398, 21.741], [1.008, 9.936, 19.558], [10.439, 8.177, 19.12], [6.92, 4.734, 22.486], [6.143, 0.045, 20.628], [5.043, 1.838, 19.944], [9.876, 7.011, 21.705], [7.322, 7.724, 23.517], [6.047, 6.598, 22.565], [7.738, 1.246, 19.796], [9.99, 10.153, 21.451], [1.614, 3.533, 21.452], [2.09, 8.629, 23.406], [6.914, 2.144, 22.041], [6.514, 4.266, 15.194], [0.736, 6.904, 23.166], [1.833, 6.793, 21.467], [2.208, 1.522, 19.71], [6.411, 7.171, 19.416], [2.197, 6.887, 17.558], [2.002, 5.008, 23.475], [4.115, 1.344, 18.196], [6.635, 8.234, 17.585], [5.763, 4.97, 17.794], [1.106, 5.687, 15.977], [2.508, 8.398, 19.736], [8.829, 5.221, 21.707], [8.285, 6.614, 18.373], [1.374, 3.4, 19.314], [8.061, 3.423, 17.325], [1.216, 6.698, 19.419], [3.133, 5.154, 21.767], [0.622, 3.366, 23.146], [4.516, 7.078, 18.682], [8.492, 8.521, 22.112], [10.005, 1.401, 23.434], [3.668, 8.706, 17.798], [10.368, 5.213, 20.086], [10.349, 1.534, 16.706], [7.489, 10.314, 22.11], [3.819, 5.276, 17.893], [10.026, 5.192, 23.487], [9.999, 2.796, 19.133], [5.506, 8.369, 21.329], [7.554, 6.823, 21.123], [1.992, 10.132, 17.736], [4.051, 6.744, 22.827], [4.417, 0.002, 22.014], [5.416, 2.255, 17.079], [7.836, 8.428, 15.086], [9.056, 4.747, 18.54], [4.624, 9.962, 19.188], [0.585, 4.849, 17.76], [0.797, 10.251, 23.04], [2.771, 2.854, 15.387], [3.408, 5.237, 15.895], [2.643, 5.106, 19.663], [1.921, 0.576, 15.099], [9.578, 8.196, 15.164], [7.711, 3.394, 10.076], [4.571, 7.923, 15.968], [4.498, 10.335, 16.763], [3.889, 6.705, 14.907], [7.569, 9.303, 13.023], [0.791, 0.123, 16.413], [9.91, 6.558, 15.718], [10.168, 9.221, 16.448], [10.43, 2.414, 12.761], [6.381, 3.641, 16.815], [7.129, 6.411, 16.057]]}, "structure_after_r2SCAN": {"cell_angstrom": [10.5, 10.5, 29.0], "elements": "O O Si Si Si O O O Si O O Si O O Si O Si O Si Si O O O O O Si O Si O O O O Si O Si Si O O Si O O O O Si O O O O O O Si O O Si O O O O O O Si O Si O Si Si O O O Si Si O O O O O O O Hf O O Hf O Hf O Hf Hf O Hf O Hf Hf O O Hf O O O Hf O O O O O O Hf O O Hf O O Hf O O Hf O Hf O Hf O Hf Hf Hf O Hf O Hf O O O Hf O O O O O O O O O Hf O O Hf Na O O O Al Na O O Al Na Al O O O Al Na", "tags": "1110001110011001101110100001111000000010001001111010111100111110101110002211112111212211122112112221222112211121111121111221221112121211221111121111111111111111", "positions_angstrom": [[5.801, 0.608, 11.449], [1.466, 0.377, 12.464], [1.776, 8.03, 13.352], [5.177, 0.056, 7.148], [10.236, 8.836, 7.534], [8.065, 0.122, 8.847], [1.731, 7.149, 11.998], [3.378, 10.461, 10.451], [7.157, 3.856, 13.706], [1.141, 4.42, 7.928], [4.697, 5.555, 5.968], [0.575, 6.262, 11.324], [9.81, 0.756, 10.847], [2.021, 5.082, 5.563], [1.091, 3.98, 6.361], [2.989, 9.12, 13.324], [5.576, 1.082, 13.051], [6.965, 6.523, 7.111], [9.146, 10.113, 9.928], [4.866, 4.636, 9.85], [0.998, 6.147, 9.763], [5.476, 10.496, 8.711], [7.996, 6.795, 9.492], [4.266, 1.364, 6.749], [8.49, 2.088, 7.118], [3.159, 6.142, 6.093], [2.283, 10.496, 5.778], [4.878, 0.618, 10.103], [0.309, 8.576, 13.676], [1.536, 2.1, 10.575], [5.127, 6.06, 10.697], [9.384, 10.019, 6.738], [2.674, 8.983, 6.291], [4.204, 9.258, 6.869], [2.622, 1.268, 6.761], [8.585, 3.684, 6.775], [8.774, 4.814, 7.955], [2.877, 6.382, 7.68], [2.696, 1.319, 9.786], [6.706, 0.15, 6.542], [2.934, 7.616, 5.409], [1.292, 8.655, 7.123], [3.939, 1.205, 13.278], [8.154, 0.487, 7.269], [1.854, 2.555, 6.183], [8.329, 9.123, 10.891], [3.218, 4.691, 9.594], [6.836, 4.927, 12.541], [5.639, 3.565, 10.677], [9.471, 7.399, 7.341], [10.369, 3.915, 13.358], [7.084, 4.106, 6.184], [6.994, 7.342, 11.923], [0.564, 1.411, 11.672], [6.492, 2.418, 13.291], [2.299, 7.03, 14.543], [10.009, 3.853, 5.928], [5.543, 4.683, 8.331], [6.129, 10.466, 14.066], [9.634, 6.98, 11.464], [8.233, 7.501, 10.913], [4.907, 6.494, 13.375], [2.661, 0.192, 13.555], [2.164, 1.002, 8.321], [5.847, 6.164, 12.137], [2.068, 5.464, 8.744], [0.299, 4.858, 12.087], [4.143, 2.017, 9.615], [8.792, 3.935, 13.739], [8.352, 6.4, 7.974], [6.032, 5.204, 6.858], [10.206, 9.215, 9.115], [9.76, 3.302, 21.834], [2.254, 10.162, 21.215], [10.001, 10.474, 18.654], [0.89, 4.202, 14.577], [7.771, 8.934, 19.7], [7.871, -0.015, 16.979], [3.697, 8.563, 21.664], [3.238, 3.211, 17.815], [8.034, 4.356, 19.901], [8.896, 8.81, 18.002], [10.339, 8.646, 23.479], [6.413, 3.479, 20.882], [2.285, 1.567, 23.14], [3.466, 1.526, 21.477], [6.439, 9.479, 15.92], [5.473, 5.554, 20.623], [8.987, 1.527, 17.822], [4.514, 3.344, 21.63], [9.071, 1.383, 21.63], [1.232, 9.926, 19.469], [10.663, 8.167, 19.038], [7.195, 4.718, 22.375], [6.394, -0.034, 20.525], [5.299, 1.788, 19.897], [10.151, 6.996, 21.593], [7.597, 7.709, 23.405], [6.322, 6.582, 22.454], [7.971, 1.253, 19.699], [10.265, 10.137, 21.339], [1.89, 3.518, 21.341], [2.366, 8.614, 23.294], [7.23, 2.155, 21.998], [6.618, 4.327, 15.135], [1.011, 6.889, 23.054], [2.108, 6.778, 21.355], [2.457, 1.509, 19.603], [6.653, 7.043, 19.272], [2.396, 6.893, 17.465], [2.277, 4.993, 23.363], [4.397, 1.353, 18.122], [6.882, 8.168, 17.448], [6.001, 5.017, 17.732], [1.276, 5.736, 15.883], [2.734, 8.389, 19.632], [9.104, 5.206, 21.595], [8.562, 6.578, 18.254], [1.621, 3.381, 19.216], [8.318, 3.445, 17.177], [1.449, 6.703, 19.347], [3.408, 5.139, 21.655], [0.897, 3.351, 23.035], [4.734, 7.081, 18.579], [8.767, 8.505, 22.0], [10.281, 1.386, 23.322], [3.864, 8.709, 17.713], [10.631, 5.182, 19.977], [10.523, 1.49, 16.554], [7.764, 10.299, 21.998], [4.03, 5.291, 17.79], [10.301, 5.176, 23.375], [10.255, 2.769, 18.991], [5.781, 8.354, 21.217], [7.823, 6.814, 21.004], [2.159, 10.076, 17.626], [4.327, 6.729, 22.715], [4.692, -0.014, 21.902], [5.765, 2.254, 17.1], [8.005, 8.453, 14.917], [9.321, 4.708, 18.423], [4.833, 9.944, 19.096], [0.821, 4.827, 17.627], [1.073, 10.236, 22.928], [2.619, 2.792, 15.413], [3.557, 5.233, 15.808], [2.885, 5.103, 19.543], [2.084, 0.491, 15.016], [9.739, 8.207, 15.006], [7.752, 3.689, 10.547], [4.749, 7.92, 15.882], [4.722, 10.347, 16.693], [4.054, 6.693, 14.853], [7.583, 9.352, 12.94], [0.954, 0.058, 16.326], [10.068, 6.562, 15.551], [10.33, 9.168, 16.338], [10.476, 2.43, 12.73], [6.623, 3.683, 16.762], [7.459, 6.408, 15.919]]}, "run_times": ["melt and quench of 2 cells with the learned potential PET-MAD, 64 runs (160 atoms): 2,497 to 6,176 s each on 4 vCPUs (AMD EPYC, Intel Xeon).", "r²SCAN relaxation, 125 runs (160 atoms): 102 to 936 s each on 16 vCPUs (AMD EPYC, Intel Xeon).", "HSE06 single point, 4 runs (160 atoms): 386 to 855 s each on 16 vCPUs (AMD EPYC, Intel Xeon)."]}